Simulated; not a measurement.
{"formula": "MoCrRuPt", "space_group": "Pmmm", "property": "relaxed structure and formation energy", "method": {"name": "r²SCAN", "program": "dft", "known_error": "On magnetic metals in our tests, it missed measured formation enthalpies by 0.08 eV per atom and volumes by 2% on average. Its competing phases and elements may have used any of our builds. Put on one zero, their energies agreed within 0.13 meV per atom in nine of ten, but about one magnetic run in fifty ended in another state."}, "notes": ["A learned potential took the relaxation's first steps, and DFT finished it. No distortion of lower symmetry was looked for, except any that an order of spins or orbitals brings, so the crystal may be unstable against one.", "The values with spin–orbit coupling rest on a further run, with no atom moved and the spins started along c. All the others leave it out.", "The hull is built from a list of measured and predicted phases of these elements, in the same method. Most of those were relaxed by a learned potential and then loosely by DFT, which in a few left the potential's cell as it was.", "In our tests the cohesive energies of 22 transition metals missed by 0.4 eV per atom on average, and a compound carries its elements' errors in proportion.", "The states at the Fermi level are averaged over about 0.1 eV.", "Our list of phases has no other structure of this formula, so none was compared.", "r²SCAN puts the magnetic metals Cr, Fe and Co too low in energy beside many of their compounds, so one that has been made can seem unstable, most of all where that element is among its competing phases. In our tests, the formation energies of CoSb, Co₂P, Zr₂Co, HfCo₂, FeGe, FeSi and Cr₃Si lay about 0.1 to 0.2 eV per atom above measured ones, but those of Pt's alloys with Cr or Fe (CrPt₃, FePt, FePt₃ and Fe₃Pt) lay about as far below.", "r²SCAN can give a metal moments that are too large, or that the real one lacks, and can choose the wrong order."], "structure": {"cell": {"a": 3.766, "b": 3.81, "c": 3.975}, "sites": [["Mo", "1a", 0, 0, 0], ["Cr", "1d", 0.5, 0, 0.5], ["Ru", "1f", 0.5, 0.5, 0], ["Pt", "1g", 0, 0.5, 0.5]], "relaxed_in": "r²SCAN", "before_relaxation": {"source": "a calculated one from the Alexandria database", "space_group": "Pmmm", "cell": {"a": 3.788, "b": 3.851, "c": 3.921}, "sites": [["Mo", "1a", 0, 0, 0], ["Cr", "1d", 0.5, 0, 0.5], ["Ru", "1f", 0.5, 0.5, 0], ["Pt", "1g", 0, 0.5, 0.5]]}}, "values": {"formation_energy_eV_per_atom": -0.126, "energy_above_hull_meV_per_atom": 130, "cohesive_energy_eV_per_atom": 5.4, "band_gap_eV": 0.0, "states_at_fermi_level_per_eV_per_atom": 0.72, "unenhanced_sommerfeld_coefficient_mJ_per_K2_per_mol_of_atoms": 1.7, "density_g_per_cm3": 12.93, "volume_Å3_per_atom": 14.26, "magnetic_order": "ferrimagnetic", "kind_of_order_is_decided_in_this_method": true, "net_moment_μB_per_formula_unit": 1.65, "formation_energy_with_spin_orbit_eV_per_atom": -0.127, "band_gap_with_spin_orbit_eV": 0.0, "states_at_fermi_level_with_spin_orbit_per_eV_per_atom": 0.72, "dimensions_of_bonding": 3, "is_polar": false, "nearest_neighbours_Å": {"Cr–Pt": 2.68, "Mo–Ru": 2.68}, "neighbours": {"Mo": "4 Ru at 2.68 Å, 4 Cr at 2.74 Å and 4 Pt at 2.75 Å [cuboctahedron]", "Cr": "4 Pt at 2.68 Å, 4 Mo at 2.74 Å and 4 Ru at 2.75 Å [cuboctahedron]", "Ru": "4 Mo at 2.68 Å, 4 Pt at 2.74 Å and 4 Cr at 2.75 Å [cuboctahedron]", "Pt": "4 Cr at 2.68 Å, 4 Ru at 2.74 Å and 4 Mo at 2.75 Å [cuboctahedron]"}, "shortest_distances_of_other_pairs_Å": {"Mo–Mo": 3.77, "Cr–Cr": 3.77, "Ru–Ru": 3.77, "Pt–Pt": 3.77}, "lowest_mixture_of_other_formulas": [{"formula": "CrPt", "space_group": "P4/mmm", "share_of_atoms": 0.5, "formation_energy_eV_per_atom": -0.477, "structure_is_from": "the Materials Project"}, {"formula": "MoRu3", "space_group": "P6_3/mmc", "share_of_atoms": 0.333, "formation_energy_eV_per_atom": -0.05, "structure_is_from": "the Materials Project"}, {"formula": "Mo", "share_of_atoms": 0.167}], "energy_above_that_mixture_meV_per_atom": 130}, "notes_on_the_results": {"notes": ["The formation energy is relative to bcc Mo, antiferromagnetic bcc Cr, hcp Ru and fcc Pt."]}, "run_times": {"relaxation_and_ground_state": ["The learned potential PET-OMat, first guess at the structure, which DFT may not use (4 atoms): 8 s on 4 vCPUs (AMD EPYC).", "r²SCAN single point, 2 runs (4 atoms, spin-polarised): 17 s (150 k-points) and 27 s (700 k-points, light settings) on 4 vCPUs (Intel Xeon).", "r²SCAN relaxation, 6 runs (spin-polarised): from 12 s (4 atoms, 686 k-points, 6 steps) to 79 s (8 atoms, 2,025 k-points, 4 steps) on 16 vCPUs, summing to 3.4 min.", "r²SCAN single point, 13 runs (light settings): from 7 s (4 atoms, 700 k-points) to 31 s (8 atoms, 432 k-points, spin-polarised) on 4 vCPUs (Intel Xeon), summing to 4.4 min.", "r²SCAN single point, 2 runs (spin-polarised): 15 s (16 atoms, 196 k-points, light settings) and 26 s (8 atoms, 2,025 k-points) on 16 vCPUs (AMD EPYC).", "r²SCAN single point with band energies (4 atoms, 4,050 k-points, bands at 559 k-points, spin-polarised): 17 s on 16 vCPUs (AMD EPYC).", "r²SCAN single point with density of states (4 atoms, 2,662 k-points, spin-polarised): 18 s on 16 vCPUs (Intel Xeon).", "r²SCAN+SOC single point with density of states (4 atoms, 2,662 k-points): 68 s on 16 vCPUs (Intel Xeon).", "Together these used 1.9 vCPU-hours."]}}